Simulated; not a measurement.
{"material": "amorphous Zn₅₆Ge₃₀Sn₁₄ oxide", "nominal_atomic_percent": {"Ge": 12.3, "O": 59.02, "Sn": 5.74, "Zn": 22.95}, "how_its_cells_were_made": "The learned potential PET-MAD-S 1.6 cooled 6 melts of about 100 atoms (starting temperature 3100 to 3600 K) at 69 to 80 K/ps, with its pressure corrected to DFT's, to 45% of their starting temperature, and then to 300 K in a few ps. VASP, in r²SCAN+rVV10 without spin, then relaxed each glass's atoms and volume at 0 K. Springs kept the hot anions from pairing. So fast a quench leaves more disorder than a real glass has, and the composition may really crystallise or unmix.", "cells": 6, "density": {"method": "The volume that VASP's r²SCAN+rVV10 gave after the learned potential's quench.", "known_error": "It was 4% from the measured density (root mean square) in 45 oxide glasses and dense films.", "g_per_cm3": 5.39}, "thermal_conductivity": {"method": "Calculated by the harmonic theory of Allen and Feldman, in r²SCAN+rVV10 without spin, by our plane-wave PAW DFT code. That relaxed each cell's atoms again at its volume, to 0.003 eV/Å, and found its force constants by perturbation theory, at 500 eV and Γ. They were interpolated to 4×4×4 wavevectors, with the long-ranged forces of the Born charges. A mode's diffusivity sums its couplings to the others by the heat flux, and we gave that sum's delta function a Gaussian's standard deviation of 0.98 to 1 meV, which is four spacings of the lower half of the modes. The modes have Bose–Einstein statistics, and the structure is frozen at every temperature. Anharmonicity, the long free paths of sound waves, any electrons' heat and a film's interfaces are left out.", "known_error": "It usually reads low, and it failed its check on films. For about 55 bulk oxide glasses at room temperature, it gave a median 0.8 of the measured value, and 0.65 to 1.1 for eight in ten. About a quarter of those were measured as diffusivities, which we multiplied by our own heat capacities. For 19 oxide and nitride films the median was 0.8 too, but that range was 0.5 to 1.6, and it predicted the changes between one laboratory's films no better than assuming none. In–Zn and In–Ga–Zn oxides read 0.45 to 0.75, and no oxide of Hf or Zr could be checked. Other temperatures are nearly unchecked, and the cold values can be much lower still, as Si₃N₄'s was at 100 K.", "numerical_tests": "In tests on three to fourteen oxide cells each, other k-points, a higher cutoff or HSE06 moved the value at 300 K by under 2%. Twice the atoms moved Al₂O₃'s by 2%, and SiO₂'s by −1 ± 8%. VASP's force constants, with our own sum, agreed within 3% in two cells.", "cautions": ["Some of these results are doubtful; see the notes after them."], "at_300_k_w_per_m_k": 0.746, "its_standard_error_over_the_cells": 0.01, "by_cell_at_300_k_w_per_m_k": {"1": 0.773, "2": 0.71, "3": 0.76, "4": 0.721, "5": 0.76, "6": 0.749}, "thermal_diffusivity_at_300_k_mm2_per_s": 0.293, "by_temperature_w_per_m_k": {"100 K": 0.444, "150 K": 0.571, "200 K": 0.652, "250 K": 0.707, "300 K": 0.746, "400 K": 0.793, "500 K": 0.819, "600 K": 0.835}, "notes_on_the_results": {"cautions": ["In cell 6, some interpolated modes away from Γ are imaginary, and are left out."]}}, "minimum_thermal_conductivity": {"method": "Cahill and Pohl's formula, for comparison, with the speeds of sound from Voigt's averages of VASP's r²SCAN+rVV10 elastic constants. For those a learned potential proposed how the ions follow a strain.", "known_error": "For about 75 oxides and nitrides, the value at 300 K was a median 1.0 times the measured one, and 0.7 to 1.6 for eight in ten. Such cells' Young's moduli average about a fifth under the measured ones, so the speeds are probably a tenth low.", "longitudinal_and_transverse_speeds_km_per_s": [5.03, 2.55], "at_300_k_w_per_m_k": 0.94, "at_high_temperature_w_per_m_k": 1.1}, "thermodynamics": {"method": "Our harmonic sums over the same r²SCAN+rVV10 modes of our DFT code, at constant volume.", "known_error": "They weren't checked against measurements. They leave out anharmonicity, expansion, the glass transition and the configurational entropy.", "heat_capacity_j_per_g_k": {"100 K": 0.215, "150 K": 0.307, "200 K": 0.378, "250 K": 0.431, "300 K": 0.471, "400 K": 0.523, "500 K": 0.553, "600 K": 0.572}, "vibrational_entropy_at_300_k_j_per_k_and_mole_of_atoms": 21.2, "zero_point_energy_mev_per_atom": 67.2}, "vibrations": {"method": "Our sums over the same harmonic r²SCAN+rVV10 modes and Allen–Feldman diffusivities of our DFT code, with the cells pooled. A participation ratio is 1 where all atoms share a mode's energy equally.", "known_error": "They weren't checked against measurements. In four cells of various glasses, VASP's wavenumbers agreed within about 5 cm⁻¹ (root mean square). So small a cell describes the lowest band poorly, and overstates a localised mode's participation ratio.", "columns": ["per cent of the modes", "their mean diffusivity in mm²/s", "per cent of the conductivity at 300 K", "their mean participation ratio at Γ", "per cent of the infrared intensity at Γ, by the Born charges of every cell"], "by_wavenumber_per_cm": {"0 to 50": [1.8, 0.822, 6.6, 0.2, 0.2], "50 to 100": [9.2, 0.448, 18.2, 0.3, 1.2], "100 to 150": [11.7, 0.392, 20.0, 0.35, 2.1], "150 to 200": [10.0, 0.365, 15.4, 0.4, 4.1], "200 to 250": [8.9, 0.306, 11.1, 0.42, 4.9], "250 to 300": [7.9, 0.238, 7.4, 0.39, 5.6], "300 to 350": [6.5, 0.185, 4.5, 0.32, 7.4], "350 to 400": [4.9, 0.17, 2.9, 0.26, 6.7], "400 to 450": [4.9, 0.17, 2.7, 0.21, 9.6], "450 to 500": [5.6, 0.178, 3.0, 0.22, 11.0], "500 to 550": [5.1, 0.186, 2.6, 0.19, 9.2], "550 to 600": [4.7, 0.169, 2.0, 0.18, 6.0], "600 to 650": [3.1, 0.119, 0.8, 0.11, 5.3], "650 to 700": [3.0, 0.106, 0.6, 0.1, 6.5], "700 to 750": [4.1, 0.144, 1.0, 0.13, 9.0], "750 to 800": [3.8, 0.125, 0.8, 0.12, 5.5], "800 to 850": [3.1, 0.09, 0.4, 0.08, 3.8], "850 to 900": [1.1, 0.051, 0.1, 0.04, 1.4], "900 to 950": [0.4, 0.015, 0.0, 0.02, 0.5], "950 to 1000": [0.1, 0.009, 0.0, 0.02, 0.1]}}, "dielectric_response": {"method": "Perturbation theory in r²SCAN+rVV10 by our DFT code, on a shifted 2×2×2 mesh, with the ions' part from the harmonic modes at Γ. One soft mode can dominate that part in a cell, so these are medians over every cell.", "known_error": "These weren't themselves checked against measurements. In 356 oxide cells both constants were a median 2% above those of a method in VASP, whose static constant erred by about 25% against measured oxides. That one was 1.6 to 1.8 times too high for five of nine films with much La or Zr, and only 0.4 to 0.6 of the four highest measured constants, those of Nb₂O₅, SrTa₂O₆, LaLuO₃ and a bismuth borate.", "electronic_dielectric_constant": 3.74, "static_dielectric_constant": 12.4, "mean_born_charges_e": {"Ge": 3.43, "O": -1.94, "Sn": 3.89, "Zn": 2.18}}, "run_times": ["r²SCAN+rVV10 relaxation, perturbation theory with a field and Allen–Feldman sums in our DFT code, 6 runs (100 atoms): 566 to 750 s each on 16 vCPUs (AMD EPYC)."]}